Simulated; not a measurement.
{"formula": "FeCo3Zn2", "space_group": "Cmmm", "property": "Bader charges", "method": {"name": "r²SCAN, with Bader's analysis of the density", "program": "our DFT code", "known_error": "In our tests on over 100 crystals, our DFT code's and VASP's mean charges of an element differed by 0.01 e in the median, and by about 0.3 e at most, in perchlorates, where our DFT code's match a calculation with all the electrons."}, "notes": ["Sites are numbered by element in the order of the structure's list, and are given only where an element's atoms differ by 0.05 e or more.", "A Bader charge is not an oxidation state: in a salt it's usually smaller, and in an alloy it also counts how the atoms share the space.", "Our own script averages the atoms' charges, and gives any maximum of the density on a bond between two like atoms of a non-metal or metalloid to those atoms.", "Electrons between the atoms, as in an electride, count as an atom's unless the density has a maximum there.", "The remaining notes are on the crystal's structure and ground state.", "r²SCAN puts the magnetic metals Cr, Fe and Co too low in energy beside many of their compounds, so one that has been made can seem unstable, most of all where that element is among its competing phases.", "r²SCAN can give a metal moments that are too large, or that the real one lacks, and can choose the wrong order."], "caution": "The crystal's structure or ground state is in some doubt; see the notes after the results.", "values": {"mean_charges_e": {"Fe": 0.31, "Co": -0.16, "Zn": 0.08}, "charges_of_unlike_sites_e": {"Zn1": 0.11, "Zn2": 0.04, "Zn3": 0.09}, "mean_basin_volumes_Å3": {"Fe": 10.8, "Co": 12.0, "Zn": 11.6}}, "structure": {"cell": {"a": 4.086, "b": 12.222, "c": 5.593}, "sites": [["Fe", "4i", 0, 0.1661, 0], ["Co", "4k", 0, 0, 0.242], ["Co", "8n", 0, 0.3317, 0.2394], ["Zn", "2b", 0.5, 0, 0], ["Zn", "2c", 0.5, 0, 0.5], ["Zn", "4j", 0, 0.1666, 0.5]], "relaxed_in": "r²SCAN", "starting_structure": "a calculated one from the Alexandria database"}, "ground_state": {"method": "r²SCAN", "program": "our DFT code", "energy_above_hull_meV_per_atom": 111, "magnetic_order": "antiferromagnetic", "kind_of_order_is_decided_in_this_method": false}, "notes_on_the_results": {"notes": ["The remaining notes are on the crystal's structure and ground state.", "The magnetic order is undecided, since the lowest states are too close to rank with confidence."]}, "run_times": {"this_property": ["Our DFT code, r²SCAN single point with Bader charges (24 atoms, 288 k-points, spin-polarised): 1.7 min on 16 vCPUs (AMD EPYC)."]}}